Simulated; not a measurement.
{"material": "amorphous Ti₅₁La₃₀Ba₁₂Zr₇ oxide", "family": "optical oxide films and glasses", "design": {"base": "Ti", "second": "Zr", "second_percent": 7, "third": "La", "third_percent": 30, "fourth": "Ba", "fourth_percent": 12}, "nominal_atomic_percent": {"Ba": 4.4, "La": 10.99, "O": 63.37, "Ti": 18.68, "Zr": 2.56}, "method": "One cell of this glass, which learned potentials quenched from the melt and DFT then relaxed. One cell's values scatter about the glass's. Springs kept the hot anions from pairing. So fast a quench leaves more disorder than a real glass has, and the composition may really crystallise or unmix. VASP then calculated the cells in r²SCAN+rVV10 at one k-point, without spin. A cell counts as relaxed if no force is over 0.15 eV/Å. A learned potential proposes how the ions follow a strain or a field, and directions in which it slides are pinned. That can leave one cell's modulus a fifth too high. The moduli are Voigt's averages, an upper bound. Neighbours are counted within 1.32 times the cation's usual distance to its three nearest anions, and their means are over the cations. The mean bond length averages each kind of bond's median. The formation energy is from the elements' crystals and molecules, whose runs had their own cutoff and k-meshes, with no correction. The electrons' responses are plain r²SCAN's. The spectrum is of independent electrons on a finer mesh, with the empty bands raised by HSE06's shift. Tauc's line is fitted where α is 30,000 to 200,000 per cm, and no gap is given where it ends well below the cells' lowest transitions. The index is at 633 nm, from ε∞ in a finite field, with that spectrum's dispersion.", "check_against_measurements": {"summary": "Against measurements on dense films and bulk glasses of oxides and oxynitrides, this method's mean error, and its root-mean-square error in a change, were: density 1% low and 5% (45 cases); Young's modulus 18% low and 21% (29 cases); index 1% high and 3% (34 cases); dielectric constant κ 3% low and 37% (76 cases); Tauc gap 13% low and 23% (31 cases, and 1 with no value). Over amorphous materials of all sorts, they were 1% high and 2% for 50 bond lengths, and 1% high and 13% for 53 coordination numbers. No formation energy or thermal conductivity was compared.", "properties": {"density": {"bar": "met", "least_change_taken_as_resolved": "12%"}, "Young's modulus": {"bar": "missed, with an error in a change of 21% (23% among films), against a bar of 11% and 64% for predicting no change", "least_change_taken_as_resolved": "26%"}, "refractive index": {"bar": "missed, with an error in a change of 4.1% among films, against a bar of 3.5% and 19% for predicting no change", "least_change_taken_as_resolved": "7%"}, "dielectric constant κ": {"bar": "missed, with an error in a change of 37% (45% among films), against a bar of 15% and 90% for predicting no change", "least_change_taken_as_resolved": "57%"}, "Tauc gap": {"bar": "missed, with an error in a change of 23%, against a bar of 9% and 39% for predicting no change", "least_change_taken_as_resolved": "26%"}, "mean bond length": {"bar": "missed, with an error in a change of 2.7% among films, against a bar of 2% and 22% for predicting no change", "least_change_taken_as_resolved": "4%"}, "mean coordination number": {"bar": "missed, with an error in a change of 13% (15% among films), against a bar of 10% and 69% for predicting no change", "least_change_taken_as_resolved": "17%"}}}, "known_limit": "In the comparison with measurements, five of nine films with much La or Zr had a calculated κ of 1.6 to 1.8 times the measured one, though two of LaLuO₃ had a third too little. So a rise in κ that comes from adding either may not be real.", "atoms_in_the_cell": {"Ba": 4, "La": 10, "O": 61, "Ti": 18, "Zr": 3}, "density_g_per_cm3": 5.036, "youngs_modulus_gpa": 101.537, "mean_coordination": 6.6, "mean_bond_length_angstrom": 2.295, "formation_energy_ev_per_atom": -3.553, "static_dielectric_constant": 21.233, "refractive_index": 2.127, "tauc_gap_ev": 4.531, "bulk_modulus_gpa": 83.409, "shear_modulus_gpa": 39.14, "electronic_dielectric_constant": 4.338, "hse06_gap_between_levels_at_gamma_ev": 4.257, "failures": [], "structure_from_the_learned_potential": {"cubic_cell_side_angstrom": 11.016, "positions_angstrom": {"Ba": [[10.453, 7.829, 9.526], [9.24, 4.909, 2.99], [3.869, 2.034, 9.424], [5.775, 4.175, 5.668]], "La": [[7.641, 3.148, 9.779], [6.89, 7.666, 6.439], [3.826, 10.025, 1.238], [0.023, 1.025, 8.599], [6.968, 10.193, 9.716], [8.499, 9.164, 2.666], [2.499, 5.859, 0.495], [0.097, 7.125, 5.608], [2.904, 10.107, 7.109], [0.557, 10.823, 4.25]], "O": [[0.461, 10.055, 10.319], [4.531, 8.299, 2.898], [6.31, 7.711, 9.065], [9.861, 3.36, 9.081], [3.088, 8.128, 0.05], [8.766, 6.185, 5.327], [7.561, 5.415, 7.617], [2.548, 6.568, 5.916], [7.434, 7.013, 1.935], [10.581, 5.607, 7.444], [5.649, 3.91, 8.733], [9.195, 8.273, 6.819], [2.192, 0.827, 5.471], [1.297, 3.004, 9.686], [0.352, 4.885, 4.691], [4.511, 9.899, 9.221], [6.856, 8.33, 4.147], [2.361, 4.866, 8.074], [0.511, 7.224, 1.003], [1.838, 8.688, 4.587], [8.373, 8.476, 10.97], [2.866, 7.946, 8.303], [9.182, 10.302, 8.676], [4.516, 8.812, 5.493], [9.238, 3.427, 0.762], [5.135, 2.32, 2.919], [8.526, 3.549, 5.559], [5.32, 0.659, 0.478], [3.584, 3.613, 1.04], [4.208, 6.142, 9.619], [6.484, 4.811, 3.169], [4.615, 0.745, 6.609], [6.39, 3.123, 0.819], [10.79, 1.56, 0.154], [6.933, 9.958, 7.026], [0.909, 3.89, 1.382], [6.499, 1.557, 5.184], [7.916, 0.933, 0.312], [0.598, 2.969, 6.988], [7.129, 5.584, 10.379], [10.115, 10.989, 1.989], [3.321, 3.336, 5.284], [0.076, 10.27, 6.665], [8.537, 1.016, 6.793], [10.625, 1.997, 4.406], [2.13, 0.524, 8.509], [5.656, 8.564, 0.287], [8.132, 1.883, 2.793], [10.444, 7.963, 3.455], [2.288, 0.925, 0.72], [9.134, 10.548, 4.714], [1.457, 9.748, 2.044], [2.143, 2.151, 3.28], [2.35, 6.745, 2.934], [4.082, 10.832, 3.571], [6.524, 10.586, 2.67], [0.332, 5.298, 10.102], [4.89, 6.344, 4.493], [4.858, 5.851, 1.564], [6.522, 1.276, 8.626], [5.064, 6.189, 7.185]], "Ti": [[0.666, 4.266, 8.299], [10.883, 3.645, 10.772], [9.252, 10.098, 6.842], [5.817, 6.604, 2.922], [4.334, 8.183, 9.731], [5.898, 5.662, 8.919], [3.29, 7.465, 4.457], [7.021, 7.326, 0.105], [1.006, 7.978, 2.492], [8.981, 4.97, 6.6], [6.517, 0.703, 6.89], [2.183, 2.584, 1.575], [9.23, 1.568, 1.311], [3.297, 6.332, 7.604], [5.344, 9.495, 3.998], [6.334, 1.23, 1.828], [0.615, 10.941, 0.738], [5.332, 3.946, 1.921]], "Zr": [[8.633, 1.596, 4.85], [3.96, 1.489, 4.76], [1.233, 3.183, 5.065]]}}, "structure_relaxed_by_dft": {"cubic_cell_side_angstrom": 11.012, "positions_angstrom": {"Ba": [[10.465, 7.91, 9.511], [9.181, 4.891, 3.015], [3.898, 1.959, 9.447], [5.75, 4.17, 5.711]], "La": [[7.648, 3.156, 9.767], [6.91, 7.653, 6.483], [3.918, 10.014, 1.315], [0.02, 1.03, 8.579], [6.972, 10.192, 9.711], [8.503, 9.173, 2.683], [2.484, 5.836, 0.478], [0.119, 7.105, 5.608], [2.891, 10.107, 7.062], [0.562, 10.814, 4.263]], "O": [[0.349, 10.193, 10.344], [4.631, 8.257, 2.95], [6.343, 7.699, 9.084], [9.877, 3.311, 9.09], [3.08, 8.185, 0.051], [8.725, 6.19, 5.34], [7.573, 5.371, 7.649], [2.573, 6.492, 5.898], [7.314, 7.029, 2.003], [10.583, 5.575, 7.411], [5.623, 3.92, 8.73], [9.257, 8.277, 6.848], [2.18, 0.935, 5.423], [1.282, 3.023, 9.732], [0.32, 4.887, 4.666], [4.521, 9.874, 9.123], [7.002, 8.588, 4.337], [2.388, 4.826, 8.091], [0.489, 7.256, 0.957], [1.908, 8.723, 4.758], [8.381, 8.477, 0.019], [2.801, 7.933, 8.283], [9.19, 10.328, 8.659], [4.556, 8.763, 5.544], [9.223, 3.437, 0.734], [5.104, 2.153, 2.813], [8.475, 3.56, 5.52], [5.427, 0.558, 0.344], [3.481, 3.49, 0.946], [4.188, 6.166, 9.623], [6.382, 4.668, 3.12], [4.606, 0.78, 6.619], [6.315, 3.07, 0.758], [0.091, 1.776, 0.62], [6.952, 9.967, 7.068], [0.903, 4.125, 1.346], [6.469, 1.522, 5.147], [8.033, 0.953, 0.292], [0.62, 2.985, 6.947], [7.099, 5.579, 10.421], [10.117, 10.952, 1.985], [3.334, 3.351, 5.053], [0.081, 10.328, 6.674], [8.523, 1.05, 6.791], [10.58, 2.023, 4.362], [2.117, 0.529, 8.471], [5.63, 8.548, 0.263], [8.12, 1.881, 2.767], [10.469, 8.008, 3.474], [2.403, 0.816, 0.657], [9.156, 10.573, 4.724], [1.503, 9.74, 2.101], [1.971, 2.126, 3.114], [2.359, 6.823, 2.95], [4.052, 10.758, 3.666], [6.454, 10.565, 2.592], [0.311, 5.356, 10.025], [4.95, 6.335, 4.533], [4.692, 5.708, 1.579], [6.531, 1.293, 8.62], [5.06, 6.198, 7.212]], "Ti": [[0.68, 4.241, 8.287], [10.874, 3.758, 10.788], [9.252, 10.103, 6.829], [5.72, 6.418, 2.877], [4.302, 8.198, 9.722], [5.881, 5.663, 8.946], [3.315, 7.5, 4.513], [7.017, 7.333, 0.124], [0.999, 7.963, 2.451], [8.972, 4.955, 6.592], [6.51, 0.705, 6.895], [1.96, 2.537, 1.414], [9.296, 1.6, 1.383], [3.281, 6.317, 7.608], [5.405, 9.474, 4.055], [6.398, 1.195, 1.707], [0.703, 10.937, 0.818], [5.184, 3.79, 1.871]], "Zr": [[8.613, 1.601, 4.845], [4.015, 1.47, 4.726], [1.238, 3.164, 4.99]]}}, "run_times": ["melt and quench on the learned potential PET-MAD-S 1.6 (with VASP's single points, to correct its pressure), 6 runs (96 to 103 atoms): 9,523 to 15,510 s each on 4 vCPUs (AMD EPYC).", "r²SCAN+rVV10 relaxation in VASP, 6 runs (96 to 103 atoms): 526 to 1,473 s each on 16 vCPUs (AMD EPYC).", "r²SCAN response to a field in VASP, 4 runs (96 to 103 atoms): 4,041 to 6,539 s each on 16 vCPUs (AMD EPYC).", "r²SCAN+rVV10 force constants in VASP, 4 runs (96 to 103 atoms): 996 to 2,277 s each on 16 vCPUs (AMD EPYC).", "r²SCAN+rVV10 elastic constants in VASP, 6 runs (96 to 103 atoms): 1,948 to 4,808 s each on 16 vCPUs (AMD EPYC).", "HSE06 levels in VASP, 4 runs (96 to 103 atoms): 458 to 604 s each on 16 vCPUs (AMD EPYC, Intel Xeon).", "r²SCAN optical spectrum in VASP, 4 runs (96 to 103 atoms): 1,034 to 2,429 s each on 16 vCPUs (AMD EPYC, Intel Xeon).", "r²SCAN response to a field in VASP (again, by damped steps, as the Born charges had missed their sum rule) (101 atoms): 6,771 s on 16 vCPUs (AMD EPYC)."]}